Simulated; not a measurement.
{"series": "Ions by the loss of PH3 from M(CO)(PH3), in the gas", "what_changes": "the central atom, M", "about": "These values are gathered from the members' own records, and the series may have further members that aren't given here. A pair of members is compared in the methods that have both. The methods disagree on it if two put it in opposite orders, each by more than any stated margin, and it's otherwise too close to tell if one is within that margin. Signs are counted likewise. A percentage is null where the mean size is within the margin. Agreement between methods doesn't show that they're right.", "quantities": [{"quantity": "the threshold at 0 K of dissociative ionisation, in eV", "methods_and_checks": ["A threshold is the least energy that an electron has to bring for the parts at rest, with no barrier or resonance calculated, and a negative one means that the step gives out energy. Single points in PySCF, in a triple-zeta basis with diffuse functions (quadruple zeta for CCSD(T)), on ωB97X-D3(BJ) structures, with a shared spin–orbit shift and, unless the value is vertical, zero-point energy. A member may never have been made. Each ion has the lowest form that any start reached. Other isomers weren't searched for, and may lie lower. The check that follows covers only the members that are marked as within it. On 16 measured thresholds of dissociative ionisation (of halomethanes, three hydrides and three carbonyls), ωB97M-V is off by a mean of 0.25 eV (2.1%), which passes the limit of 3% that was set beforehand, as do its trends."], "members": [{"member": "e⁻ + Mo(CO)(PH3) → Mo(CO)⁺ + PH3 + 2 e⁻", "note": "CCSD(T) is unsure, since its triples move it by 0.76 eV for this value. The quintet of Mo(CO)(PH3) lies too close to its triplet to be sure of its spin.", "ωB97M-V": 7.15, "PBE0-D3(BJ)": 7.61, "r²SCAN-D4": 7.79, "B2GP-PLYP-D3(BJ)": 7.73, "CCSD(T)": 7.46}, {"member": "e⁻ + Ru(CO)(PH3) → Ru(CO)⁺ + PH3 + 2 e⁻", "note": "The methods disagree on the spin of Ru(CO)(PH3): the singlet is lower in r²SCAN-D4 and B2GP-PLYP-D3(BJ), by up to 0.29 eV. The relaxed Ru(CO)(PH3) is taken as the triplet in every method.", "ωB97M-V": 8.62, "PBE0-D3(BJ)": 8.94, "r²SCAN-D4": 9.16, "B2GP-PLYP-D3(BJ)": 9.06, "CCSD(T)": 8.81}, {"member": "e⁻ + Rh(CO)(PH3) → Rh(CO)⁺ + PH3 + 2 e⁻", "ωB97M-V": 9.01, "PBE0-D3(BJ)": 9.25, "r²SCAN-D4": 9.45, "B2GP-PLYP-D3(BJ)": 9.5, "CCSD(T)": 9.32}, {"member": "e⁻ + Ir(CO)(PH3) → Ir(CO)⁺ + PH3 + 2 e⁻", "ωB97M-V": 10.18, "PBE0-D3(BJ)": 10.43, "r²SCAN-D4": 10.57, "B2GP-PLYP-D3(BJ)": 10.66, "CCSD(T)": 10.45}, {"member": "e⁻ + Ni(CO)(PH3) → Ni(CO)⁺ + PH3 + 2 e⁻", "note": "ωB97M-V is 0.82 eV from CCSD(T) for this value, so the main value is unsure. CCSD(T) is unsure, since its triples move it by 1.27 eV for this value. Its own record has more doubts.", "ωB97M-V": 8.53, "PBE0-D3(BJ)": 8.88, "r²SCAN-D4": 9.76, "B2GP-PLYP-D3(BJ)": 10.36, "CCSD(T)": 9.35}], "agreement": {"margin": 0.05, "all methods": {"on_each_member's_sign": {"agree": 5, "disagree": 0}, "on_each_pair's_order": {"agree": 8, "disagree": 2}}, "PBE0-D3(BJ) against ωB97M-V": {"on_each_member's_sign": {"agree": 5, "disagree": 0}, "on_each_pair's_order": {"agree": 10, "disagree": 0}, "mean_difference": 0.324, "mean_absolute_difference_as_percent_of_the_mean_size": 3.7, "mean_absolute_difference_in_changes_between_members_as_percent_of_their_mean_size": 8.3}, "r²SCAN-D4 against ωB97M-V": {"on_each_member's_sign": {"agree": 5, "disagree": 0}, "on_each_pair's_order": {"agree": 8, "disagree": 2}, "mean_difference": 0.648, "mean_absolute_difference_as_percent_of_the_mean_size": 7.4, "mean_absolute_difference_in_changes_between_members_as_percent_of_their_mean_size": 28.7}, "B2GP-PLYP-D3(BJ) against ωB97M-V": {"on_each_member's_sign": {"agree": 5, "disagree": 0}, "on_each_pair's_order": {"agree": 8, "disagree": 2}, "mean_difference": 0.764, "mean_absolute_difference_as_percent_of_the_mean_size": 8.8, "mean_absolute_difference_in_changes_between_members_as_percent_of_their_mean_size": 44.0}, "CCSD(T) against ωB97M-V": {"on_each_member's_sign": {"agree": 5, "disagree": 0}, "on_each_pair's_order": {"agree": 8, "disagree": 1, "too_close_to_tell": 1}, "mean_difference": 0.38, "mean_absolute_difference_as_percent_of_the_mean_size": 4.4, "mean_absolute_difference_in_changes_between_members_as_percent_of_their_mean_size": 19.9}}}, {"quantity": "the threshold at 0 K of dissociative attachment, with the electron on what remains, in eV", "methods_and_checks": ["A threshold is the least energy that an electron has to bring for the parts at rest, with no barrier or resonance calculated, and a negative one means that the step gives out energy. Single points in PySCF, in a triple-zeta basis with diffuse functions (quadruple zeta for CCSD(T)), on ωB97X-D3(BJ) structures, with a shared spin–orbit shift and, unless the value is vertical, zero-point energy. A member may never have been made. Each ion has the lowest form that any start reached. Other isomers weren't searched for, and may lie lower. Thresholds of attachment aren't checked against measurements."], "members": [{"member": "e⁻ + Mo(CO)(PH3) → Mo(CO)⁻ + PH3", "note": "The methods disagree on the spin of Mo(CO)⁻: the doublet is lower in B2GP-PLYP-D3(BJ), by up to 0.11 eV. The relaxed Mo(CO)⁻ is taken as the quartet in every method. The quintet of Mo(CO)(PH3) lies too close to its triplet to be sure of its spin. Its own record has more doubts.", "ωB97M-V": 0.15, "PBE0-D3(BJ)": 0.41, "r²SCAN-D4": 0.39, "B2GP-PLYP-D3(BJ)": 0.74, "CCSD(T)": 0.14}, {"member": "e⁻ + Ru(CO)(PH3) → Ru(CO)⁻ + PH3", "note": "The methods disagree on the spin of Ru(CO)(PH3): the singlet is lower in r²SCAN-D4 and B2GP-PLYP-D3(BJ), by up to 0.29 eV. The relaxed Ru(CO)(PH3) is taken as the triplet in every method. ωB97M-V is 0.36 eV from CCSD(T) for this value, so the main value is unsure. Its own record has more doubts.", "ωB97M-V": 0.31, "PBE0-D3(BJ)": 0.32, "r²SCAN-D4": 0.17, "B2GP-PLYP-D3(BJ)": 0.31, "CCSD(T)": -0.05}, {"member": "e⁻ + Rh(CO)(PH3) → Rh(CO)⁻ + PH3", "note": "ωB97M-V is 0.48 eV from CCSD(T) for this value, so the main value is unsure.", "ωB97M-V": 0.47, "PBE0-D3(BJ)": 0.29, "r²SCAN-D4": 0.1, "B2GP-PLYP-D3(BJ)": -0.05, "CCSD(T)": 0.0}, {"member": "e⁻ + Ir(CO)(PH3) → Ir(CO)⁻ + PH3", "note": "ωB97M-V is 0.55 eV from CCSD(T) for this value, so the main value is unsure. The spin–orbit shift, which is only rough for a transition metal's ions, is 0.34 eV for this value.", "ωB97M-V": 0.88, "PBE0-D3(BJ)": 0.68, "r²SCAN-D4": 0.57, "B2GP-PLYP-D3(BJ)": 0.42, "CCSD(T)": 0.33}, {"member": "e⁻ + Ni(CO)(PH3) → Ni(CO)⁻ + PH3", "ωB97M-V": 1.04, "PBE0-D3(BJ)": 0.94, "r²SCAN-D4": 0.86, "B2GP-PLYP-D3(BJ)": 1.01, "CCSD(T)": 0.85}], "agreement": {"margin": 0.05, "all methods": {"on_each_member's_sign": {"agree": 3, "disagree": 0, "too_close_to_tell": 2}, "on_each_pair's_order": {"agree": 6, "disagree": 4}}, "PBE0-D3(BJ) against ωB97M-V": {"on_each_member's_sign": {"agree": 5, "disagree": 0}, "on_each_pair's_order": {"agree": 7, "disagree": 2, "too_close_to_tell": 1}, "mean_difference": -0.042, "mean_absolute_difference_as_percent_of_the_mean_size": 26.3, "mean_absolute_difference_in_changes_between_members_as_percent_of_their_mean_size": 47.2}, "r²SCAN-D4 against ωB97M-V": {"on_each_member's_sign": {"agree": 5, "disagree": 0}, "on_each_pair's_order": {"agree": 7, "disagree": 3}, "mean_difference": -0.152, "mean_absolute_difference_as_percent_of_the_mean_size": 43.5, "mean_absolute_difference_in_changes_between_members_as_percent_of_their_mean_size": 59.1}, "B2GP-PLYP-D3(BJ) against ωB97M-V": {"on_each_member's_sign": {"agree": 4, "disagree": 0, "too_close_to_tell": 1}, "on_each_pair's_order": {"agree": 6, "disagree": 4}, "mean_difference": -0.084, "mean_absolute_difference_as_percent_of_the_mean_size": 56.1, "mean_absolute_difference_in_changes_between_members_as_percent_of_their_mean_size": 114.0}, "CCSD(T) against ωB97M-V": {"on_each_member's_sign": {"agree": 3, "disagree": 0, "too_close_to_tell": 2}, "on_each_pair's_order": {"agree": 7, "disagree": 2, "too_close_to_tell": 1}, "mean_difference": -0.316, "mean_absolute_difference_as_percent_of_the_mean_size": 55.4, "mean_absolute_difference_in_changes_between_members_as_percent_of_their_mean_size": 57.9}}}]}